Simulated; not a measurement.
{"formula": "SrIr2", "space_group": "P6_3/mmc", "property": "Bader charges", "method": {"name": "r²SCAN, with Bader's analysis of the density", "program": "our DFT code", "known_error": "In our tests on over 100 crystals, our DFT code's and VASP's mean charges of an element differed by 0.01 e in the median, and by about 0.3 e at most, in perchlorates, where our DFT code's match a calculation with all the electrons."}, "notes": ["Sites are numbered by element in the order of the structure's list, and are given only where an element's atoms differ by 0.05 e or more.", "A Bader charge is not an oxidation state: in a salt it's usually smaller, and in an alloy it also counts how the atoms share the space.", "Our own script averages the atoms' charges, and gives any maximum of the density on a bond between two like atoms of a non-metal or metalloid to those atoms.", "Electrons between the atoms, as in an electride, count as an atom's unless the density has a maximum there.", "The values leave out spin–orbit coupling."], "values": {"mean_charges_e": {"Sr": 1.32, "Ir": -0.66}, "charges_of_unlike_sites_e": {"Ir1": -0.57, "Ir2": -0.69}, "mean_basin_volumes_Å3": {"Sr": 15.7, "Ir": 20.6}}, "structure": {"cell": {"a": 5.422, "c": 8.931}, "sites": [["Sr", "4f", "1/3", "2/3", 0.0683], ["Ir", "2a", 0, 0, 0], ["Ir", "6h", 0.8311, 0.6622, 0.25]], "relaxed_in": "r²SCAN", "starting_structure": "a calculated one from the Alexandria database"}, "ground_state": {"method": "r²SCAN", "program": "our DFT code", "energy_above_hull_meV_per_atom": 56, "magnetic_order": "none"}, "notes_on_the_results": {"notes": ["The remaining notes are on the crystal's structure and ground state.", "The crystal lies 56 meV per atom above another structure of this formula, one from our own calculations in space group P4_132."]}, "run_times": {"this_property": ["Our DFT code, r²SCAN single point with Bader charges (12 atoms, 486 k-points): 37 s on 4 vCPUs (Intel Xeon)."]}}